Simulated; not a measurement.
{"formula": "HfZrO4", "space_group": "P-1", "property": "a dopant's or impurity's charge states, levels and formation energy", "of": {"defect": "As on Hf's site"}, "series": ["Guests on Hf's site in HfZrO4 (P-1)", "As on Hf's site in different crystals"], "results": {"r²SCAN": {"method": {"name": "r²SCAN supercell at one k-point, searched from several starting structures in PBEsol, with more supplied afterwards, corrected for its size, and set against HSE06's band edges, with the energies of the states that are stable or nearly so from a larger supercell of 144 atoms", "program": "VASP 6.6.1 for the supercells and the alignment of the band edges, and our DFT code for the host's permittivities, gap in HSE06 and competing phases, with our own scripts for the search, the relaxations and the size correction", "known_error": "As it's run here, 16 levels of single donors were 0.12 eV from measured ones on average, or 39% of their mean depth. It gave no value for 4 more, which may be the harder ones. The tests of the method as it's run here weren't blind: the calculation, and our rules for which values count, were refined after results on those cases had been seen, though nothing was fitted to them. With earlier builds and no larger supercell, a blind test missed our pass mark on 20 donors, whose depths were 0.15 eV from measured ones on average (75% of the mean depth). Formation energies were checked only for 8 interstitial 3d metals in Si, and were 0.43 eV (16%) from measured ones on average, and mostly too low.", "formation_energies": "They are VASP's, all lowered by 0.18 eV, which is our DFT code's difference from it on single points at a charge of −1, each with its own elements. That is because VASP's PAW files here are lighter."}, "values": {"host_band_gap_in_HSE06_eV": 5.38, "stable_charges": [1, -1, -5], "further_charges_may_be_stable": true, "transition_levels": [{"charges": "+1/-1", "above_valence_band_eV": 2.28, "below_conduction_band_eV": 3.1}, {"charges": "-1/-5", "above_valence_band_eV": 4.96, "below_conduction_band_eV": 0.42}], "formation_energy_with_fermi_level_at_valence_band_top_eV": {"+1": -0.89, "0": 1.76, "-1": 3.66, "-2": 9.05, "-3": 13.87, "-4": 18.97, "-5": 23.49}, "formation_energy_with_fermi_level_in_mid_gap_eV": 0.97, "growth_for_these_energies": {"favours_the_defect": "most", "chemical_potentials_from_elements_at_0_K_eV": {"As": -0.76, "Hf": -8.21}, "in_equilibrium_with": ["solid As₂O₃ from the Materials Project", "solid Hf₂O(AsO₄)₂ (structure by analogy)", "solid HfO₂ from the Materials Project"]}}, "bader_charges": {"method": "Bader's partition of r²SCAN's density in our DFT code, on VASP's structures and spins, in units of e. They are usually much smaller than formal charges.", "by_the_cell's_charge": {"+1": {"guest": 2.78, "atom_that_it_replaces": 2.73, "nearest_neighbours": [{"element": "O", "count": 6, "mean_charge": -1.28, "in_the_perfect_crystal": -1.35}]}, "−1": {"guest": 1.87, "atom_that_it_replaces": 2.73, "nearest_neighbours": [{"element": "O", "count": 3, "mean_charge": -1.31, "in_the_perfect_crystal": -1.33}]}, "−5": {"guest": -0.23, "atom_that_it_replaces": 2.73, "nearest_neighbours": [{"element": "O", "count": 1, "mean_charge": -1.31, "in_the_perfect_crystal": -1.33}]}}}, "second_code": {"method": "Our DFT code repeated the stable states in r²SCAN as single points on VASP's structures and spins, with its own PAW files and its own energies of the elements. It then searched each for a lower electronic state, with the spin free and the atoms held. The structures, the band edges, any change in a larger supercell and any hydrogen-like estimate are taken from the first calculation, so those aren't checked.", "levels_above_valence_band": {"(+1/−1)": {"VASP_eV": 2.28, "dft_eV": 2.31, "difference_as_percent_of_the_gap": 0.7}, "(−1/−5)": {"VASP_eV": 4.96, "dft_eV": 4.96, "difference_as_percent_of_the_gap": 0.0}}, "formation_energy_from_the_elements_in_mid_gap": {"VASP_eV": 8.6, "dft_eV": 8.42, "difference_as_percent": -2.1}, "search_by_charge": {"+1": "It found no state more than 0.05 eV lower.", "−1": "It found no state more than 0.05 eV lower.", "−5": "It found no state more than 0.05 eV lower."}}, "g0w0": {"method": "Our DFT code ran G₀W₀ from r²SCAN, without spin–orbit coupling, on the host's own cell, with a k-mesh of 3×3×3, and on the defect's closed shells, with the supercell's 72 sites and one k-point. A closed shell's quasiparticle gives the level with the atoms held, and our own code corrects that for the cell's size, taking its charge as a point. VASP's energy of the relaxation that follows is added where an electron leaves, and subtracted where one arrives. A level that takes several electrons at once is the mean of its steps. These levels weren't converged in the cell's size or checked against measurements, and a d or f level can depend strongly on the functional from which G₀W₀ starts.", "host's_gap_eV": 5.74, "levels": {"(+1/−1)": {"r²SCAN's_level_as_percent_of_HSE06's_gap": 42, "G₀W₀'s_level_above_its_valence_band_eV": 2.37, "as_percent_of_its_gap": 41, "steps": [{"from_charge": 1, "to_charge": 0, "G₀W₀'s_level_with_the_atoms_held_eV": 4.72, "r²SCAN's_relaxation_energy_eV": 1.79, "change_in_a_larger_supercell_eV": -0.01}, {"from_charge": -1, "to_charge": 0, "G₀W₀'s_level_with_the_atoms_held_eV": 1.0, "r²SCAN's_relaxation_energy_eV": 0.8, "change_in_a_larger_supercell_eV": 0.01}]}}}}, "HSE06": {"method": {"name": "HSE06 supercell at one k-point, with the atoms relaxed from where r²SCAN left them after a search in PBEsol, and from the structures that were supplied afterwards, and corrected for its size, with r²SCAN's changes of energy in a larger supercell of 144 atoms", "program": "Our DFT code, after the semilocal runs in VASP 6.6.1, with our own scripts for the search, the relaxations and the size correction", "known_error": "As it's run here, 19 levels of single donors were 0.10 eV from measured ones on average, or 32% of their mean depth. It gave no value for 1 more, which may be the harder ones. The tests of the method as it's run here weren't blind: the calculation, and our rules for which values count, were refined after results on those cases had been seen, though nothing was fitted to them. With an earlier build of VASP, no larger supercell and the atoms held, a blind test missed our pass mark on 20 donors, whose depths were 0.13 eV from measured ones on average (59% of the mean depth)."}, "values": {"host_band_gap_eV": 5.45, "stable_charges": [1, -1, -5], "further_charges_may_be_stable": true, "transition_levels": [{"charges": "+1/-1", "above_valence_band_eV": 2.36, "below_conduction_band_eV": 3.09}, {"charges": "-1/-5", "above_valence_band_eV": 5.09, "below_conduction_band_eV": 0.36}]}}, "DD-RSH-CAM": {"method": {"name": "DD-RSH-CAM supercell at one k-point, with the atoms relaxed from where r²SCAN left them after a search in PBEsol, and from the structures that were supplied afterwards, and corrected for its size, with r²SCAN's changes of energy in a larger supercell of 144 atoms", "program": "Our DFT code, after the semilocal runs in VASP 6.6.1, with our own scripts for the search, the relaxations and the size correction", "known_error": "As it's run here, 20 levels of single donors were 0.15 eV from measured ones on average, or 50% of their mean depth, and mostly too deep. The tests of the method as it's run here weren't blind: the calculation, and our rules for which values count, were refined after results on those cases had been seen, though nothing was fitted to them. With an earlier build of VASP, no larger supercell and the atoms held, a blind test missed our pass mark on 17 donors, whose depths were 0.19 eV from measured ones on average (79% of the mean depth)."}, "values": {"host_band_gap_eV": 6.53, "stable_charges": [1, -1, -5], "further_charges_may_be_stable": true, "transition_levels": [{"charges": "+1/-1", "above_valence_band_eV": 3.06, "below_conduction_band_eV": 3.46}, {"charges": "-1/-5", "above_valence_band_eV": 5.83, "below_conduction_band_eV": 0.69}]}}}, "formation_energy_from_the_elements_in_mid_gap": {"about": "The guest comes from its element at 0 K, and any atom that it replaces returns to its own, so no compound limits their chemical potentials. The Fermi level is in the middle of HSE06's gap, and each method has its own lowest charge there. The elements have r²SCAN's structures and magnetic orders in each method, but for weak moments and moves worth under 0.05 eV, and any change that r²SCAN found in a larger supercell is added in each, unless the notes on HSE06 say otherwise. Unless it's noted otherwise, the r²SCAN and rev-vdW-DF2 values are VASP's, shifted by our DFT code's difference from it on single points in r²SCAN. The HSE06 value comes from the same code and supercells as its levels, with no dispersion forces. The rev-vdW-DF2 value comes from single points in VASP on r²SCAN's structures and spins, at each charge within 0.5 eV of the lowest in r²SCAN. HSE06's and rev-vdW-DF2's formation energies haven't been checked against measurements. HSE06's value rests on elemental Hf, and a hybrid is poorly suited to a metal with partly filled d bands.", "r²SCAN": {"program": "VASP, shifted towards our DFT code", "charge": -1, "energy_eV": 8.42}, "HSE06": {"program": "our DFT code", "charge": -1, "energy_eV": 8.24, "by_charge_with_fermi_level_at_valence_band_top_eV": {"+1": 6.25, "−1": 10.96, "−5": 31.32}}, "rev-vdW-DF2": {"program": "VASP, shifted towards our DFT code", "charge": -1, "energy_eV": 7.66}, "agreement": {"on_the_sign": "they agree", "spread_eV": 0.76, "spread_as_percent_of_the_mean_size": 9}}, "explaining_quantities": {"about": "These are for the first supercell, and the charges that came out stable, except those whose energy is only an estimate. Each functional relaxes from the last one's structure, and stops once it's predicted to gain under 8 meV more (16 in r²SCAN, after its first step), so distances may be a few hundredths of an Å off its own minimum, or still the last one's. One k-point can split bonds that should be equal, by as much as 6% for a soft centre in a narrow gap, and so a splitting of that size doesn't show a real distortion. A guest's move off its site may be false too. Orbitals are Kohn–Sham ones at the supercell's one k-point, which misses the band edges, and count from that functional's own valence-band top with no correction for the cell's charge, so they aren't transition levels. The nearest atoms needn't all be bonded.", "host_band_edges_on_r²SCAN's_structure_with_the_mean_potentials_aligned": {"r²SCAN": {"valence_band_top_eV": 0.0, "conduction_band_bottom_eV": 4.29}, "HSE06": {"valence_band_top_eV": -0.7, "conduction_band_bottom_eV": 4.68}}, "host_static_permittivity_in_r²SCAN_principal_values": [15.5, 19.6, 21.4], "r²SCAN": {"moments_and_shares": "within VASP's atomic spheres", "nearest_atoms_of_the_replaced_atom_Å": {"O": [2.04, 2.05, 2.13, 2.14, 2.15, 2.23, 2.25]}, "by_charge": {"+1": {"nearest_atoms_Å": {"O": [1.81, 1.83, 1.87, 1.89, 1.92, 2.08, 2.94]}, "guest_off_its_site_Å": 0.27, "largest_move_of_a_host_atom_Å": 0.45, "the_cell's_moment_μB": 0, "highest_filled_orbital": {"eV": -0.02, "percent_on_the_guest": 0}, "lowest_empty_orbital": {"eV": 3.38, "percent_on_the_guest": 27}}, "-1": {"nearest_atoms_Å": {"O": [1.84, 1.85, 1.89, 2.54, 2.56, 2.58, 2.71]}, "guest_off_its_site_Å": 0.36, "largest_move_of_a_host_atom_Å": 0.23, "the_cell's_moment_μB": 0, "highest_filled_orbital": {"eV": 0.81, "percent_on_the_guest": 27}, "lowest_empty_orbital": {"eV": 4.49, "percent_on_the_guest": 1}}, "-5": {"no_atom_moved_in_this_functional": true, "nearest_atoms_Å": {"O": [1.91, 2.38, 2.71, 2.86], "Zr": [2.67, 2.84, 2.84]}, "guest_off_its_site_Å": 1.11, "largest_move_of_a_host_atom_Å": 1.91, "the_cell's_moment_μB": 0, "highest_filled_orbital": {"eV": 2.53, "percent_on_the_guest": 38}, "lowest_empty_orbital": {"eV": 4.56, "percent_on_the_guest": 0}}}}, "HSE06": {"moments_and_shares": "Hirshfeld's and Voronoi's, in our DFT code", "nearest_atoms_of_the_replaced_atom_Å": {"O": [2.05, 2.06, 2.14, 2.14, 2.16, 2.24, 2.25]}, "by_charge": {"+1": {"nearest_atoms_Å": {"O": [1.8, 1.81, 1.84, 1.85, 1.9, 2.08, 2.95]}, "guest_off_its_site_Å": 0.26, "largest_move_of_a_host_atom_Å": 0.49, "the_cell's_moment_μB": 0, "highest_filled_orbital": {"eV": -0.04, "percent_on_the_guest": 0}, "lowest_empty_orbital": {"eV": 4.83, "percent_on_the_guest": 18}}, "-1": {"nearest_atoms_Å": {"O": [1.81, 1.82, 1.85, 2.57, 2.61, 2.63, 2.72]}, "guest_off_its_site_Å": 0.4, "largest_move_of_a_host_atom_Å": 0.24, "the_cell's_moment_μB": 0, "highest_filled_orbital": {"eV": 1.09, "percent_on_the_guest": 31}, "lowest_empty_orbital": {"eV": 5.68, "percent_on_the_guest": 1}}, "-5": {"nearest_atoms_Å": {"O": [1.89, 2.37, 2.73, 2.84], "Zr": [2.67, 2.82, 2.84]}, "guest_off_its_site_Å": 1.11, "largest_move_of_a_host_atom_Å": 1.91, "the_cell's_moment_μB": 0, "highest_filled_orbital": {"eV": 2.93, "percent_on_the_guest": 46}, "lowest_empty_orbital": {"eV": 5.7, "percent_on_the_guest": 2}}}}, "DD-RSH-CAM": {"moments_and_shares": "Hirshfeld's and Voronoi's, in our DFT code", "nearest_atoms_of_the_replaced_atom_Å": {"O": [2.05, 2.06, 2.13, 2.14, 2.15, 2.26, 2.26]}, "by_charge": {"+1": {"nearest_atoms_Å": {"O": [1.79, 1.79, 1.83, 1.83, 1.87, 2.12, 2.96]}, "guest_off_its_site_Å": 0.25, "largest_move_of_a_host_atom_Å": 0.53, "the_cell's_moment_μB": 0, "highest_filled_orbital": {"eV": -0.06, "percent_on_the_guest": 0}, "lowest_empty_orbital": {"eV": 6.07, "percent_on_the_guest": 16}}, "-1": {"nearest_atoms_Å": {"O": [1.79, 1.8, 1.82, 2.61, 2.69, 2.69, 2.76]}, "guest_off_its_site_Å": 0.43, "largest_move_of_a_host_atom_Å": 0.27, "the_cell's_moment_μB": 0, "highest_filled_orbital": {"eV": 1.28, "percent_on_the_guest": 35}, "lowest_empty_orbital": {"eV": 6.76, "percent_on_the_guest": 1}}, "-5": {"nearest_atoms_Å": {"O": [1.88, 2.38, 2.77, 2.85], "Zr": [2.68, 2.83, 2.83]}, "guest_off_its_site_Å": 1.13, "largest_move_of_a_host_atom_Å": 1.93, "the_cell's_moment_μB": 0, "highest_filled_orbital": {"eV": 3.26, "percent_on_the_guest": 47}, "lowest_empty_orbital": {"eV": 6.74, "percent_on_the_guest": 4}}}}}, "structure": {"host": {"relaxed_in": "r²SCAN", "relaxed_by": "our DFT code", "cell": {"a": 5.133, "b": 5.204, "c": 5.312, "alpha": 89.89, "beta": 80.57, "gamma": 89.85}, "sites": [["Hf", "2i", 0.2229, 0.4587, 0.2084], ["Zr", "2i", 0.2246, 0.0427, 0.7095], ["O", "2i", 0.0505, 0.7554, 0.9784], ["O", "2i", 0.052, 0.7403, 0.4782], ["O", "2i", 0.4289, 0.167, 0.3435], ["O", "2i", 0.4318, 0.3345, 0.8447]], "starting_structure": "an ordered model of a disordered alloy, made by putting other elements into a structure from the Materials Project or the Crystallography Open Database and relaxing it with the learned potential PET-OMat"}, "defect_in_r²SCAN": {"supercell_vectors_Å": [[-6.006, 5.199, -5.218], [-6.042, -5.209, -5.214], [-3.35, 0.023, 10.493]], "the_16_nearest_atoms_from_the_guest_by_charge_Å": {"+1": [["O", 1.5, 1.0, -0.11], ["O", 0.84, -1.37, 0.88], ["O", 0.62, -0.65, -1.64], ["O", -0.73, 1.01, 1.41], ["O", -1.52, -1.04, -0.57], ["O", -1.12, 1.43, -1.02], ["O", -1.46, -1.37, 2.15], ["Hf", 2.4, 0.36, -2.02], ["Zr", -0.56, -2.26, -2.36], ["Zr", -2.31, 2.47, 0.64], ["Hf", -2.8, 0.42, -1.98], ["O", 1.18, 1.85, -2.71], ["Zr", -2.33, -2.66, 0.72], ["Zr", 0.26, -2.2, 2.88], ["O", 3.42, -1.16, -0.77], ["O", -3.56, 1.06, -0.13]], "-1": [["O", 1.5, 1.05, -0.15], ["O", 0.85, -1.42, 0.82], ["O", 0.47, -0.62, -1.72], ["O", -2.05, -1.14, -0.99], ["O", -1.53, 1.71, -1.15], ["O", -1.03, 1.64, 1.69], ["O", -1.57, -1.08, 1.93], ["Hf", 2.22, 0.5, -2.09], ["Zr", -0.83, -2.11, -2.48], ["Zr", 0.09, -2.07, 2.77], ["O", 3.25, -1.05, -0.86], ["O", 0.97, 1.98, -2.75], ["Zr", -2.52, -2.47, 0.56], ["Hf", -3.0, 0.5, -2.03], ["Zr", -2.51, 2.62, 0.57], ["Zr", 2.59, -2.56, 0.55]], "-5": [["O", 0.98, -0.61, -1.51], ["O", -1.69, -0.16, 1.67], ["Zr", 0.06, -1.17, 2.4], ["O", 1.55, 2.09, -0.77], ["Zr", -2.42, -1.47, 0.12], ["Zr", 2.39, -1.54, 0.01], ["O", -2.35, -0.28, -1.6], ["O", -1.14, 2.55, 1.28], ["O", -1.01, -2.84, 1.17], ["Zr", -0.79, -1.12, -2.93], ["Hf", 1.71, 1.25, -2.53], ["O", -0.11, 0.79, -3.25], ["O", 1.31, 0.35, 3.09], ["O", -1.4, -2.7, -1.48], ["O", 1.75, -2.18, 1.94], ["O", -1.65, 2.65, -1.62]]}}}, "notes": {"on all the methods": ["Charges from +1 to −5 were calculated, in a supercell of 72 atoms whose images lie 9.5 Å apart. There, at one mean-value k-point, away from Γ, VASP relaxed 37 defect structures with PBEsol, and then, with r²SCAN, the best at each charge that the defect held. A relaxation stops, often at its first step in the second functional, once it is predicted to gain under 4 meV more in the first or 8 meV in the second (16 after its first step), and that gain is counted. One that runs out of steps may have up to 50 meV left. The size correction (after Kumagai and Oba) uses a static permittivity of 16 to 21 by axis. Of the structures in PBEsol, 12 began from random distortions, at charges of +1, 0 and −1. Where PBEsol left other forms near the best there, the lowest few were relaxed in r²SCAN too. Last, three in PBEsol began from the best structure of a nearby charge. That stage found no clearly lower state that is counted. After all that, five more structures were supplied, since other runs of ours suggested a lower state or a further stable charge. At −3 and −5 there were three that we had relaxed from the same defect's structure in a like crystal. At −2 and −4 there were two that we had relaxed from the structure that was supplied at the next charge. Each was relaxed in r²SCAN in the first supercell and, if it was sound there, in the larger one, which decides. At −2, −3, −4 and −5 it gave the only state that the defect holds by itself in r²SCAN. This study's search in PBEsol hadn't reached −2, −3, −4 and −5.", "Only the nearest neighbours are listed, so longer bonds may be left out.", "Every value leaves out spin–orbit coupling, which in r²SCAN hardly changes the host's gap.", "The host was relaxed with its symmetry kept. On a coarser k-mesh that both codes took, VASP's gap with the supercell's PAW files differs from our DFT code's in HSE06 by −0.027 eV (−0.5%), and in DD-RSH-CAM by −0.047 eV (−0.7%). The conduction-band bottom is set by our DFT code's gap, so depths below it from VASP's cells would change by as much against VASP's own.", "DD-RSH-CAM's share of exact exchange comes from the electronic permittivity in r²SCAN, and wasn't made self-consistent. Fitted to the screening in the random-phase approximation on r²SCAN's bands, its inverse range is 1.49 Å⁻¹.", "The search can still miss a lower structure. In 91 settled defects of a random sample, twelve further random starting structures at each charge that they held lowered the least energy at some Fermi level by over 0.1 eV in 11, in r²SCAN's first supercell. The median of those falls was 0.4 eV (17% of the gap), and the largest 1.9 eV. Counting unstable charges too, 27 of 424 states fell by over 0.1 eV. This record's values include no such further random structures.", "To scale any error here, 0.1 eV is 1.9% of this crystal's gap in HSE06. The tests and other runs of ours that the methods' notes cite mostly used earlier builds of the programs."], "on r²SCAN": ["Aligned by the mean electrostatic potential, HSE06's valence-band top lies 0.70 eV below r²SCAN's, and its conduction-band bottom 0.39 eV above r²SCAN's, whose gap is 4.29 eV with the supercell's settings. Unless it is said below, a deep level stays put while those edges move, so its depth changes by that edge's shift.", "With r²SCAN, VASP also relaxed the states that are stable or nearly so in a larger supercell, of 144 atoms whose images lie 12.4 Å apart, and corrected them likewise. That changed their energies by +0.02 eV at +1, +0.01 eV at 0, +0.02 eV at −1, +0.02 eV at −2, +0.07 eV at −3, +0.12 eV at −4 and +0.15 eV at −5. The results include those changes, while the structures and the relaxation that follows a capture are the first cell's. Any other charge takes the change of the nearest one that was repeated. Counting from the valence-band top, the first cell alone gave (+1/−1) at 2.28 eV; (−1/−5) at 4.93 eV.", "The level (+1/−1) takes more than one electron at once (negative U), and there the charge 0 lies 0.38 eV higher. The level (−1/−5) takes more than one electron at once (negative U), and there the charge −2 lies 0.43 eV higher, −3 lies 0.30 eV higher and −4 lies 0.44 eV higher.", "At a charge of +1, it has 6 O at 1.81 to 2.08 Å, where Hf had 7 O at 2.04 to 2.25 Å (of which 1 O is now 2.94 Å away), and lies 0.3 Å off the site. At a charge of −1, it has 3 O at 1.84 to 1.89 Å, where Hf had 7 O at 2.04 to 2.25 Å (of which 4 O are now 2.54 to 2.71 Å away), and lies 0.4 Å off the site. At a charge of −5, it has 2 O at 1.91 to 2.38 Å, where Hf had 7 O at 2.04 to 2.25 Å (of which 5 O are now 2.71 to 3.52 Å away), and lies 1.1 Å off the site, and one O atom has moved 1.9 Å off its site.", "At a charge of −3 it or the atoms near it can rearrange, but the best such structure that was found misses being stable by 0.30 eV where it comes nearest: it has 4 O at 1.92 to 2.43 Å, where Hf had 7 O at 2.04 to 2.25 Å (of which 3 O are now 2.88 to 3.10 Å away), and lies 0.7 Å off the site.", "Of that relaxation, 0.30 eV is the correction for the cell's size, mostly for the ions' polarisation beyond it. The motion and its forces are only those within the cell. By the forces that set off that motion, the phonons' mean energy is 49 meV, and so the Huang–Rhys factor is 36. That makes the band 0.70 eV wide at half its height in the cold, and 0.81 eV at 300 K. The two states' parabolas cross 0.12 eV up, which is the classical barrier to capture without light. Any error in HSE06's gap passes into these energies. That isn't among the levels above, since the state at a charge of 0 misses being stable by 0.38 eV where it comes nearest. In that state, with one unpaired electron and 47% of the atoms' spin on one As and one O, it has 5 O at 1.81 to 2.38 Å, where Hf had 7 O at 2.04 to 2.25 Å (of which 2 O are now 2.36 to 2.76 Å away), and lies 0.3 Å off the site. Stiff modes rule the phonons' mean energy, so the Huang–Rhys factor is a lower bound. The electron is taken from its band's edge, though by this method it first traps itself in this crystal, by 0.17 eV, which would lower the zero-phonon line by as much. In our tests of an earlier version of this method in GaN, emission peaks were 0.15 to 0.9 eV too low, or 4 to 26% of its gap.", "At a charge of −5 the correction for the cell's size is 2.1 eV. It takes the charge as a point, and hasn't been tested here at so high a charge, so what rests on that state is less sure than usual. The study stops at a charge of −5, though the defect may have room for more electrons. So a level may be missing, and the formation energy too high where the Fermi level is high.", "O₂ is taken as no richer than at 1000 K and 1 bar, and all else is at 0 K. With the Fermi level less than 0.89 eV above the valence-band top, or less than 1.72 eV below the conduction-band bottom, its energy is below zero, so it would form until it had pushed the Fermi level back.", "The size correction reaches 2.1 eV in the first supercell, so the energy at a charge of −5 is less sure. HSE06 often makes so wide a gap too narrow, by a few tenths of an eV or, in the widest, by over 2 eV, so levels may lie further from one edge or both than is given, and one just inside the true gap may be missed. The edges' error also passes into the formation energies of charged states, and of those with a shallow or localised carrier.", "The chemical potentials rest on energies at 0 K in r²SCAN, by our DFT code, of the elements, the host and any competing phases, each relaxed within its symmetry and searched for lower magnetic states in small cells. Those phases were picked from lists of known and predicted crystals by earlier calculations and learned potentials' estimates, so one may have been missed. Unmeasured cells that seem to be only the host with a little of the guest weren't counted.", "The potentials depend on a compound of which our lists have no measured structure. If it isn't really so stable, the defect would usually cost less."], "on HSE06": ["Our DFT code then relaxed the perfect cell and nine of the defect's structures in HSE06, on the same lattice. The perfect cell's atoms moved by up to 0.02 Å, which gained 0.10 eV, and the defect's structures were given the same moves beforehand. The valence-band top and the gap of 5.45 eV are HSE06's by our DFT code for the crystal's own cell, whose atoms were relaxed likewise, but on a k-mesh and with its symmetry kept. That widened the gap by 0.07 eV.", "At each structure's end our DFT code searched for a lower electronic state, with the net spin free. The atoms were held in that search, so it can miss a state that is lower only once they have moved. For the states that count it found none more than 0.03 eV lower.", "Last, this hybrid relaxed the defect straight from each supplied structure. At −2, −3, −4 and −5 that gave the state that counts, whose gain on relaxing is from there.", "With r²SCAN, VASP also relaxed the states that are stable or nearly so in a larger supercell, of 144 atoms whose images lie 12.4 Å apart, and corrected them likewise. That changed their energies by +0.02 eV at +1, +0.01 eV at 0, +0.02 eV at −1, +0.02 eV at −2, +0.07 eV at −3, +0.12 eV at −4 and +0.15 eV at −5. HSE06 wasn't run in that cell, and its energies at those charges are given the same changes. Any other charge takes the change of the nearest one that was repeated. But the hybrid's state takes +0.06 eV at −3 instead, which is r²SCAN's change for another of its structures or spins.", "As the Fermi level rises through the gap, the defect's charge goes from +1 to −1, then −5. (+1/−1) lies 2.36 eV above the valence-band top and 3.09 eV below the conduction-band bottom. It takes more than one electron at once (negative U), and there the charge 0 lies 0.51 eV higher. (−1/−5) lies 5.09 eV above the valence-band top and 0.36 eV below the conduction-band bottom. It takes more than one electron at once (negative U), and there the charge −2 lies 0.50 eV higher, −3 lies 0.31 eV higher and −4 lies 0.59 eV higher.", "Counting from the valence-band top, the study from r²SCAN's energies, in HSE06's gap of 5.38 eV on r²SCAN's structure, has (+1/−1) at 2.28 eV; (−1/−5) at 4.96 eV.", "At a charge of +1, it has 6 O at 1.80 to 2.08 Å, where Hf had 7 O at 2.05 to 2.25 Å (of which 1 O is now 2.95 Å away), and lies 0.3 Å off the site. At a charge of −5, it has 2 O at 1.89 to 2.37 Å, where Hf had 7 O at 2.05 to 2.25 Å (of which 5 O are now 2.73 to 3.54 Å away), and lies 1.1 Å off the site, and one O atom has moved 1.9 Å off its site.", "At a charge of −3 it can rearrange, but the best such structure that was found misses being stable by 0.31 eV where it comes nearest: it has 2 O at 1.82 to 1.87 Å, where Hf had 7 O at 2.05 to 2.25 Å (of which 5 O are now 2.62 to 3.10 Å away), and lies 0.9 Å off the site, and one O atom has moved 1.5 Å away from the defect's site.", "The defect's own relaxation in HSE06 gained 0.05 eV at +1, 0.02 eV at 0, 0.04 eV at −1, 0.02 eV at −2, 0.02 eV at −3, 0.01 eV at −4 and 0.02 eV at −5.", "At a charge of −5 the correction for the cell's size is 2.6 eV. It takes the charge as a point, and hasn't been tested here at so high a charge, so what rests on that state is less sure than usual. The study stops at a charge of −5, though the defect may have room for more electrons. So a level may be missing where the Fermi level is high.", "HSE06 often makes so wide a gap too narrow, by a few tenths of an eV or, in the widest, by over 2 eV, so levels may lie further from one edge or both than is given, and one just inside the true gap may be missed."], "on DD-RSH-CAM": ["Our DFT code then relaxed the perfect cell and nine of the defect's structures in DD-RSH-CAM, on the same lattice. The perfect cell's atoms moved by up to 0.06 Å, which gained 0.20 eV, and the defect's structures were given the same moves beforehand. The valence-band top and the gap of 6.53 eV are DD-RSH-CAM's by our DFT code for the crystal's own cell, whose atoms were relaxed likewise, but on a k-mesh and with its symmetry kept. That widened the gap by 0.14 eV. DD-RSH-CAM's share of exact exchange falls from 100% at short range to 21% at long range, which is the inverse of the crystal's electronic permittivity, and is half way between at 0.3 Å. Where a band edge is made of d levels whose shell isn't full, DD-RSH-CAM's gap can be far too wide: by 1 to 3 eV in the monoxides from MnO to NiO (Liu et al., 2020, J. Phys.: Condens. Matter 32, 015502). In our tests it is 0.7 eV too wide in TiO₂, whose shell is empty, and in LiCoO₂, whose cobalt has no moment, it is 6.5 eV where HSE06 gives 4.2.", "At each structure's end our DFT code searched for a lower electronic state, with the net spin free. The atoms were held in that search, so it can miss a state that is lower only once they have moved. For the states that count it found none more than 0.03 eV lower.", "Last, this hybrid relaxed the defect straight from each supplied structure. At −2, −3, −4 and −5 that gave the state that counts, whose gain on relaxing is from there.", "With r²SCAN, VASP also relaxed the states that are stable or nearly so in a larger supercell, of 144 atoms whose images lie 12.4 Å apart, and corrected them likewise. That changed their energies by +0.02 eV at +1, +0.01 eV at 0, +0.02 eV at −1, +0.02 eV at −2, +0.07 eV at −3, +0.12 eV at −4 and +0.15 eV at −5. DD-RSH-CAM wasn't run in that cell, and its energies at those charges are given the same changes. Any other charge takes the change of the nearest one that was repeated. But the hybrid's state takes +0.06 eV at −3 instead, which is r²SCAN's change for another of its structures or spins.", "As the Fermi level rises through the gap, the defect's charge goes from +1 to −1, then −5. (+1/−1) lies 3.06 eV above the valence-band top and 3.46 eV below the conduction-band bottom. It takes more than one electron at once (negative U), and there the charge 0 lies 0.58 eV higher. (−1/−5) lies 5.83 eV above the valence-band top and 0.69 eV below the conduction-band bottom. It takes more than one electron at once (negative U), and there the charge −2 lies 0.55 eV higher, −3 lies 0.31 eV higher and −4 lies 0.68 eV higher.", "Counting from the valence-band top, the study from r²SCAN's energies, in HSE06's gap of 5.4 eV, has (+1/−1) at 2.28 eV; (−1/−5) at 4.96 eV. That puts (+1/−1) 3.10 eV and (−1/−5) 0.42 eV below HSE06's conduction-band bottom.", "At a charge of −5, it has 2 O at 1.88 to 2.38 Å, where Hf had 7 O at 2.05 to 2.26 Å (of which 5 O are now 2.77 to 3.60 Å away), and lies 1.1 Å off the site, and one O atom has moved 1.9 Å off its site.", "The defect's own relaxation in DD-RSH-CAM gained 0.13 eV at +1, 0.13 eV at 0, 0.11 eV at −1, 0.07 eV at −2, 0.08 eV at −3, 0.06 eV at −4 and 0.07 eV at −5.", "At a charge of −5 the correction for the cell's size is 2.6 eV. It takes the charge as a point, and hasn't been tested here at so high a charge, so what rests on that state is less sure than usual. The study stops at a charge of −5, though the defect may have room for more electrons. So a level may be missing where the Fermi level is high."]}, "run_times": ["HSE06 single point, with a search for lower states, in our DFT code (72 atoms): 518 s on 8 vCPUs (AMD EPYC).", "HSE06 relaxation, with a search for lower states, in our DFT code, 5 runs (72 atoms): 307 to 1,583 s each on 8 vCPUs (AMD EPYC, Intel Xeon).", "HSE06 band edges of the host in our DFT code (12 atoms): 26 s on 16 vCPUs (AMD EPYC).", "HSE06 relaxation of the host's own cell in our DFT code (12 atoms): 180 s on 8 vCPUs (Intel Xeon).", "HSE06 band edges of the host in our DFT code (12 atoms): 40 s on 8 vCPUs (AMD EPYC).", "DD-RSH-CAM single point, with a search for lower states, in our DFT code (72 atoms): 738 s on 8 vCPUs (AMD EPYC).", "DD-RSH-CAM relaxation, with a search for lower states, in our DFT code, 5 runs (72 atoms): 609 to 2,901 s each on 8 vCPUs (AMD EPYC, Intel Xeon).", "DD-RSH-CAM band edges of the host in our DFT code (12 atoms): 32 s on 16 vCPUs (AMD EPYC).", "DD-RSH-CAM relaxation of the host's own cell in our DFT code (12 atoms): 278 s on 8 vCPUs (Intel Xeon).", "DD-RSH-CAM band edges of the host in our DFT code (12 atoms): 132 s on 8 vCPUs (AMD EPYC).", "HSE06 relaxation, with a search for lower states, in our DFT code, 5 runs (72 atoms): 19 to 23 s each on one H100.", "DD-RSH-CAM relaxation, with a search for lower states, in our DFT code, 5 runs (72 atoms): 30 to 47 s each on one H100.", "HSE06 single point of a reference in our DFT code, 2 runs (2 atoms): 57 to 61 s each on 8 vCPUs (AMD EPYC).", "r²SCAN single point, with a search for lower states, in our DFT code, 4 runs (72 atoms): 38 to 151 s each on 8 vCPUs (AMD EPYC, Intel Xeon).", "r²SCAN single point of a reference in our DFT code, 2 runs (2 atoms): 6 to 7 s each on 8 vCPUs (AMD EPYC).", "G₀W₀ of the host in our DFT code (12 atoms): 14 s on 16 vCPUs (AMD EPYC).", "G₀W₀ of a doped supercell in our DFT code, 2 runs (72 atoms): 71 to 73 s each on 16 vCPUs (AMD EPYC, Intel Xeon)."]}